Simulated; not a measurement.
{"formula": "Ba3AlS4Cl", "space_group": "Pnma", "property": "phonon spectrum", "method": {"name": "harmonic phonons by finite displacements in r²SCAN+rVV10", "program": "The DFT code for the forces and phonopy 4.13 for the interpolation, with our own scripts for the force constants and sums", "known_error": "In our tests of r²SCAN on insulators without moments, the highest optical frequency at Γ, without any longitudinal shift, was typically 1.3% from the measured one (91 crystals) and the entropy at 298 K 1.2% (62), with nine in ten within about 6 and 4%, but one soft polar mode was 30% too low."}, "notes": ["The force constants are from frozen waves at 8 distinct wavevectors, on a superlattice that is at least 16 Å across.", "The LO–TO splitting is from Born charges and ε∞ found by perturbation theory with r²SCAN.", "The optical frequencies at Γ are without the shift of the longitudinal modes.", "The sums over the modes are given whether or not the crystal survives to each temperature, and leave out anharmonicity and thermal expansion.", "An instability between the calculated wavevectors could be missed, as could a weak one to a uniform strain.", "The Debye temperature is that of a Debye spectrum with the same mean frequency, and can lie far from the usual one, which rests on the sound waves.", "The dispersion's lines are in the reciprocal axes of the conventional cell, and run from Γ up to the wave that doubles the primitive cell. A point with * is interpolated, which is least sure for the lowest branches, and can make a real mode imaginary. At ζ = 0 the longitudinal modes have their shift for that direction. Only the lowest and the highest modes are listed, and … stands for the rest.", "Wavevectors q are in the reciprocal axes of the conventional cell.", "The remaining notes are on the crystal's structure and ground state.", "The gap in r²SCAN+rVV10 is typically 20 to 30% too narrow, by our tests."], "values": {"has_imaginary_modes": false, "highest_frequency_cm-1": 524, "optical_frequencies_at_gamma_cm-1": [48, 49, 52, 53, 54, 59, 60, 62, 63, 64, 65, 68, 69, 70, 71, 73, 76, 76, 77, 78, 78, 79, 79, 81, 87, 88, 88, 90, 91, 95, 95, 95, 99, 100, 101, 101, 109, 109, 110, 115, 117, 117, 118, 119, 121, 121, 125, 127, 129, 131, 132, 134, 136, 139, 140, 140, 142, 146, 148, 152, 156, 160, 161, 163, 164, 165, 165, 168, 172, 179, 184, 190, 191, 193, 195, 203, 209, 226, 231, 232, 234, 235, 236, 236, 240, 241, 243, 248, 250, 381, 385, 386, 386, 448, 450, 455, 457, 457, 468, 468, 477, 494, 495, 504, 504], "highest_longitudinal_frequency_at_gamma_cm-1": 524, "frequencies_at_zone_boundary_cm-1": {"q = (1/2, 0, 0)": [30, 30, 30, 30, 54, 54, 54, 54, 59, 59, 63, 63, 65, 65, 66, 66, 67, 67, 72, 72, 76, 76, 79, 79, 80, 80, 84, 84, 90, 90, 93, 93, 94, 94, 96, 96, 104, 104, 109, 109, 110, 110, 113, 113, 116, 116, 118, 118, 125, 125, 127, 127, 132, 132, 135, 135, 141, 141, 144, 144, 149, 149, 159, 159, 160, 160, 164, 164, 164, 164, 182, 182, 186, 186, 190, 190, 198, 198, 201, 201, 229, 229, 233, 233, 235, 235, 240, 240, 247, 247, 247, 247, 383, 383, 386, 386, 452, 452, 457, 457, 468, 468, 477, 477, 494, 494, 504, 504], "q = (0, 1/2, 0)": [38, 38, 41, 41, 52, 52, 54, 54, 62, 62, 65, 65, 67, 67, 68, 68, 71, 71, 73, 73, 78, 78, 82, 82, 84, 84, 85, 85, 87, 87, 90, 90, 93, 93, 98, 98, 104, 104, 106, 106, 112, 112, 115, 115, 116, 116, 117, 117, 122, 122, 130, 130, 130, 130, 135, 135, 138, 138, 141, 141, 149, 149, 154, 154, 159, 159, 160, 160, 173, 173, 175, 175, 187, 187, 193, 193, 200, 200, 203, 203, 230, 230, 232, 232, 237, 237, 239, 239, 243, 243, 246, 246, 384, 384, 385, 385, 449, 449, 460, 460, 460, 460, 460, 460, 508, 508, 517, 517], "q = (0, 0, 1/2)": [42, 42, 43, 43, 52, 52, 54, 54, 58, 58, 62, 62, 64, 64, 69, 69, 70, 70, 74, 74, 75, 75, 76, 76, 80, 80, 85, 85, 90, 90, 93, 93, 99, 99, 100, 100, 106, 106, 107, 107, 113, 113, 113, 113, 113, 113, 115, 115, 120, 120, 123, 123, 130, 130, 139, 139, 141, 141, 145, 145, 147, 147, 155, 155, 163, 163, 167, 167, 167, 167, 172, 172, 183, 183, 190, 190, 200, 200, 202, 202, 228, 228, 236, 236, 238, 238, 239, 239, 242, 242, 246, 246, 384, 384, 387, 387, 452, 452, 454, 454, 458, 458, 485, 485, 494, 494, 505, 505], "q = (1/2, 1/2, 0)": [45, 45, 45, 45, 49, 49, 49, 49, 62, 62, 62, 62, 66, 66, 66, 66, 75, 75, 75, 75, 79, 79, 79, 79, 88, 88, 88, 88, 90, 90, 90, 90, 95, 95, 95, 95, 103, 103, 103, 103, 112, 112, 112, 112, 115, 115, 115, 115, 126, 126, 126, 126, 134, 134, 134, 134, 138, 138, 138, 138, 154, 154, 154, 154, 157, 157, 157, 157, 175, 175, 175, 175, 193, 193, 193, 193, 200, 200, 200, 200, 230, 230, 230, 230, 238, 238, 238, 238, 244, 244, 244, 244, 385, 385, 385, 385, 456, 456, 456, 456, 460, 460, 460, 460, 512, 512, 512, 512], "q = (1/2, 0, 1/2)": [46, 46, 46, 46, 52, 52, 52, 52, 57, 57, 60, 60, 66, 66, 69, 69, 69, 69, 72, 72, 77, 77, 79, 79, 82, 82, 85, 85, 90, 90, 94, 94, 100, 100, 102, 102, 102, 102, 103, 103, 108, 108, 112, 112, 117, 117, 118, 118, 118, 118, 126, 126, 132, 132, 134, 134, 138, 138, 144, 144, 145, 145, 157, 157, 160, 160, 166, 166, 170, 170, 177, 177, 186, 186, 192, 192, 197, 197, 198, 198, 231, 231, 232, 232, 239, 239, 241, 241, 244, 244, 245, 245, 384, 384, 386, 386, 453, 453, 453, 453, 458, 458, 485, 485, 494, 494, 505, 505], "q = (0, 1/2, 1/2)": [46, 46, 48, 48, 50, 50, 55, 55, 55, 55, 59, 59, 65, 65, 69, 69, 72, 72, 75, 75, 80, 80, 83, 83, 83, 83, 90, 90, 91, 91, 93, 93, 100, 100, 103, 103, 106, 106, 106, 106, 110, 110, 113, 113, 114, 114, 118, 118, 125, 125, 130, 130, 130, 130, 133, 133, 134, 134, 143, 143, 145, 145, 152, 152, 156, 156, 165, 165, 171, 171, 171, 171, 186, 186, 192, 192, 196, 196, 202, 202, 230, 230, 231, 231, 236, 236, 239, 239, 241, 241, 249, 249, 385, 385, 386, 386, 450, 450, 457, 457, 459, 459, 462, 462, 508, 508, 512, 512], "q = (1/2, 1/2, 1/2)": [49, 49, 49, 49, 53, 53, 53, 53, 59, 59, 59, 59, 64, 64, 64, 64, 73, 73, 73, 73, 78, 78, 78, 78, 89, 89, 89, 89, 93, 93, 93, 93, 99, 99, 99, 99, 107, 107, 107, 107, 111, 111, 111, 111, 117, 117, 117, 117, 127, 127, 127, 127, 131, 131, 131, 131, 136, 136, 136, 136, 150, 150, 150, 150, 158, 158, 158, 158, 174, 174, 174, 174, 193, 193, 193, 193, 195, 195, 195, 195, 230, 230, 230, 230, 239, 239, 239, 239, 245, 245, 245, 245, 385, 385, 385, 385, 454, 454, 454, 454, 461, 461, 461, 461, 510, 510, 510, 510]}, "dispersion_cm-1": {"(ζ, 0, 0)": {"ζ = 0": [0, 0, 0, 48, 49, 52, 53, 54, 59, 60, 62, 63, 64, 65, 68, 69, 70, "…", 477, 494, 495, 504, 504], "ζ = 1/4*": [15, 16, 28, 41, 43, 53, 54, 58, 60, 60, 62, 63, 63, 64, 69, "…", 477, 494, 495, 504, 504], "ζ = 1/2": [30, 30, 30, 30, 54, 54, 54, 54, 59, 59, 63, 63, 65, 65, 66, 66, 67, 67, 72, 72, 76, 76, 79, 79, 80, 80, 84, 84, 90, 90, "…", 457, 457, 468, 468, 477, 477, 495, 495, 504, 504]}, "(0, ζ, 0)": {"ζ = 0": [0, 0, 0, 48, 49, 52, 53, 54, 59, 60, 62, 63, 64, 65, 68, 69, 70, "…", 477, 495, 504, 504, 524], "ζ = 1/4*": [20, 22, 40, 49, 51, 51, 53, 54, 56, 60, 61, 62, 66, 68, 68, "…", 469, 502, 507, 509, 522], "ζ = 1/2": [38, 38, 41, 41, 52, 52, 54, 54, 62, 62, 65, 65, 67, 67, 68, 68, 71, 71, 73, 73, 78, 78, 82, 82, 84, 84, 85, 85, 87, 87, "…", 460, 460, 460, 460, 460, 460, 508, 508, 517, 517]}, "(0, 0, ζ)": {"ζ = 0": [0, 0, 0, 48, 49, 52, 53, 54, 59, 60, 63, 63, 64, 65, 68, 69, 70, "…", 487, 494, 495, 504, 504], "ζ = 1/4*": [22, 25, 39, 49, 50, 51, 53, 56, 57, 57, 59, 62, 64, 66, 68, "…", 481, 487, 494, 494, 504, 505], "ζ = 1/2": [42, 42, 43, 43, 51, 51, 54, 54, 58, 58, 62, 62, 64, 64, 69, 69, 70, 70, 74, 74, 75, 75, 76, 76, 80, 80, 85, 85, 90, 90, "…", 454, 454, 458, 458, 485, 485, 494, 494, 505, 505]}}, "density_of_states": {"bin_width_cm-1": 40, "percent_of_modes": [1, 20, 23, 16, 12, 8, 4, 0, 0, 4, 0, 7, 4, 0]}, "mean_frequency_cm-1": 177, "mean_frequency_by_element_cm-1": {"Ba": 84, "Al": 360, "S": 213, "Cl": 127}, "debye_temperature_of_the_mean_frequency_K": 339, "widest_gap_cm-1": 131, "branch_groups": [{"branches": 80, "range_cm-1": [0, 212], "kinetic_energy_percent": {"Ba": 45, "S": 38, "Cl": 15}}, {"branches": 12, "range_cm-1": [226, 250], "kinetic_energy_percent": {"S": 77, "Al": 19}}, {"branches": 4, "range_cm-1": [381, 387], "kinetic_energy_percent": {"S": 99}}, {"branches": 8, "range_cm-1": [448, 487], "kinetic_energy_percent": {"Al": 59, "S": 41}}, {"branches": 4, "range_cm-1": [494, 524], "kinetic_energy_percent": {"Al": 62, "S": 38}}], "zero_point_energy_meV_per_atom": 32.9, "vibrational_free_energy_meV_per_atom": {"50 K": 32, "100 K": 27, "200 K": 6, "298 K": -26, "600 K": -167, "1000 K": -412}, "vibrational_entropy_J_per_K_mol_atoms": {"50 K": 5.0, "100 K": 13.8, "200 K": 26.9, "298 K": 35.7, "600 K": 52.4, "1000 K": 64.9}, "isochoric_heat_capacity_J_per_K_mol_atoms": {"50 K": 9.0, "100 K": 16.1, "200 K": 21.2, "298 K": 23.0, "600 K": 24.4, "1000 K": 24.7}, "isochoric_specific_heat_at_298_K_J_per_g_K": 0.343, "mean_on_site_force_constant_N_per_m": {"Ba": 68, "Al": 241, "S": 112, "Cl": 37}, "rms_displacement_along_one_axis_at_298_K_Å": {"Ba": 0.109, "Al": 0.091, "S": 0.114, "Cl": 0.134}, "rms_displacement_along_one_axis_at_0_K_Å": {"Ba": 0.041, "Al": 0.049, "S": 0.058, "Cl": 0.064}, "rms_displacement_by_axis_at_298_K_Å": {"Ba": {"a": 0.111, "b": 0.1, "c": 0.115}, "Al": {"a": 0.097, "b": 0.086, "c": 0.091}, "S": {"a": 0.117, "b": 0.11, "c": 0.117}, "Cl": {"a": 0.115, "b": 0.149, "c": 0.136}}}, "structure": {"cell": {"a": 12.223, "b": 9.564, "c": 8.426}, "sites": [["Ba", "4c", 0.0207, 0.25, 0.0888], ["Ba", "8d", 0.1677, 0.0209, 0.5865], ["Al", "4c", 0.3945, 0.25, 0.8112], ["S", "4c", 0.2151, 0.25, 0.8644], ["S", "4c", 0.4925, 0.25, 0.0349], ["S", "8d", 0.0723, 0.5503, 0.1884], ["Cl", "4c", 0.2687, 0.25, 0.3318]], "relaxed_in": "r²SCAN+rVV10", "starting_structure": "a measured one from the Crystallography Open Database"}, "ground_state": {"method": "r²SCAN+rVV10", "program": "dft", "energy_above_hull_meV_per_atom": 0, "magnetic_order": "none"}, "notes_on_the_results": {"notes": ["The zone's boundary is listed only where a wave doubles the cell. The softest mode there has 71% of its kinetic energy on Ba and 21% on S, and moves the atoms mostly along b."]}, "run_times": {"this_property": ["r²SCAN+rVV10 single point, 137 runs: from 15 s (36 atoms, 16 k-points) to 46 s (72 atoms, 8 k-points) on 16 vCPUs (AMD EPYC), summing to 69 min.", "r²SCAN DFPT permittivity and Born charges with their ground state (36 atoms, 12 k-points, further k-points of its own for the field's response): 35 s on 16 vCPUs (AMD EPYC).", "phonopy, phonon spectrum and thermal properties from given force constants (36 atoms): 6 s on 4 vCPUs (AMD EPYC).", "phonopy, phonon density of states from given force constants (36 atoms): 2 s on 4 vCPUs (AMD EPYC).", "phonopy, phonon dispersion from given force constants (36 atoms): 2 s on 4 vCPUs (AMD EPYC).", "Together these used 19 vCPU-hours."]}}